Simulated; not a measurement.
{"material": "amorphous Hf₂Nb₂O₉ on GaN", "family": "amorphous insulators on GaN and silicon carbide", "design": {"channel": "GaN", "host": "Hf", "guest": "Nb", "share": 0.5, "nitrogen": 0}, "what": "one periodic stack of amorphous Hf₂Nb₂O₉ and GaN(0001), with two interfaces", "formula": "Ga120Hf16Nb16H18N120O81", "method": "Quenched from the melt with the learned potential PET-MAD, and partly relaxed in r²SCAN with the channel's inner planes held. The barriers use this stack's line-up, HSE06 edges for the channel, and dielectric-dependent PBE0 edges for the vibrating glass. The channel is two mirrored halves, whose backs are capped with hydrogen and face each other across a gap.", "check_against_measurements": {"summary": "Barriers for holes were compared with 18 photoemission values from three groups, mostly of simple oxides on GaN. A change of insulator within one group's values was 0.63 eV off, against 1.03 eV for predicting no change, but among the metal oxides alone it was hardly better than predicting no change. Barriers for electrons failed the same check (1.6 eV off, no better than no change), and oxynitrides, the interface's own dipole and the other properties are unchecked.", "properties": {"barrier for holes": {"bar": "missed, with an error in a change of 0.63 eV, where 0.5 was allowed and predicting no change gives 1.03", "least_change_taken_as_resolved": "0.65 eV"}}, "failed": {"barrier for electrons": "an error in a change of 1.63 eV, against a bar of 0.50 and 1.60 for predicting no change"}}, "known_limit": "Against 12 measured cases on GaN and SiC, ten of this method's conduction edges were within about 0.8 eV, as often high as low. MgO's was about 3 eV too low, and that of an oxide of Al and Ti 1.5 eV too high. So a change in the barrier for electrons between insulators was no better than predicting none.", "caveats": ["By our own rule, a cell is partly crystallised if its cations' strongest Bragg peak is over half a perfect crystal's. Glassy ones have 0.15 to 0.4 of it, and some lie between.", "The hybrid's gaps of these glasses can miss those of real films by about 2 eV either way. Silica's is 9.9 eV against a measured 8.9 (Afanas'ev and Stesmans, 2000), and MgO's barriers on GaN are 2.3 eV for holes and 0.1 for electrons, against a measured 1.2 and 2.8 (Supardan and colleagues, 2019)."], "against_photoemission": "This very pair wasn't compared. In the check's HfO₂ on GaN, the barrier for holes is 0.31 eV above the median of 2 series of measurements (whose values span 1.3 eV). This design may miss by another amount.", "quench_ps": 13.8, "partly_crystallised": false, "strongest_bragg_peak_of_the_cations": 0.254, "barriers_ev": {"electrons": 1.067, "holes": 1.26}, "r2scan_gap_at_one_k_point_ev": 2.413, "largest_force_left_ev_angstrom": 0.153, "structure_from_learned_potential": {"lattice_angstrom": [[9.567, 5.524, 0.0], [-9.567, 5.524, 0.0], [0.0, 0.0, 46.644]], "sites_fractional": [["Ga", 0.9956, 0.499, 0.6032], ["Ga", 0.1634, 0.834, 0.6001], ["Ga", 0.9972, 0.9982, 0.6006], ["Ga", 0.1618, 0.3355, 0.601], ["Ga", 0.3338, 0.6686, 0.6016], ["Ga", 0.3364, 0.1716, 0.6004], ["Ga", 0.4966, 0.4985, 0.601], ["Ga", 0.6643, 0.8349, 0.6013], ["Ga", 0.4987, 0.9983, 0.6001], ["Ga", 0.6666, 0.3377, 0.6034], ["Ga", 0.833, 0.6659, 0.6011], ["Ga", 0.833, 0.1674, 0.6015], ["N", 0.1649, 0.6663, 0.589], ["N", 0.3321, 0.0012, 0.5873], ["N", 0.1655, 0.1682, 0.5888], ["N", 0.3311, 0.5007, 0.5875], ["N", 0.4984, 0.8326, 0.5867], ["N", 0.5013, 0.3362, 0.5869], ["N", 0.6649, 0.667, 0.5889], ["N", 0.8315, 0.0005, 0.5873], ["N", 0.6656, 0.1688, 0.5891], ["N", 0.8319, 0.5003, 0.5877], ["N", 0.9976, 0.8329, 0.5866], ["N", 0.9964, 0.3339, 0.5872], ["Ga", 0.1661, 0.6659, 0.5464], ["Ga", 0.3332, 0.0002, 0.5456], ["Ga", 0.1666, 0.1671, 0.5462], ["Ga", 0.3331, 0.5001, 0.5459], ["Ga", 0.4998, 0.8329, 0.5454], ["Ga", 0.501, 0.334, 0.5457], ["Ga", 0.6665, 0.6667, 0.5463], ["Ga", 0.833, 0.0002, 0.5458], ["Ga", 0.667, 0.1677, 0.5465], ["Ga", 0.8333, 0.4996, 0.5462], ["Ga", 0.9995, 0.8331, 0.5454], ["Ga", 0.9994, 0.3336, 0.5459], ["N", 0.0, 0.5, 0.5321], ["N", 0.1667, 0.8333, 0.5321], ["N", 0.0, 0.0, 0.5321], ["N", 0.1667, 0.3333, 0.5321], ["N", 0.3333, 0.6667, 0.5321], ["N", 0.3333, 0.1667, 0.5321], ["N", 0.5, 0.5, 0.5321], ["N", 0.6667, 0.8333, 0.5321], ["N", 0.5, 0.0, 0.5321], ["N", 0.6667, 0.3333, 0.5321], ["N", 0.8333, 0.6667, 0.5321], ["N", 0.8333, 0.1667, 0.5321], ["Ga", 0.0, 0.5, 0.4902], ["Ga", 0.1667, 0.8333, 0.4902], ["Ga", 0.0, 0.0, 0.4902], ["Ga", 0.1667, 0.3333, 0.4902], ["Ga", 0.3333, 0.6667, 0.4902], ["Ga", 0.3333, 0.1667, 0.4902], ["Ga", 0.5, 0.5, 0.4902], ["Ga", 0.6667, 0.8333, 0.4902], ["Ga", 0.5, 0.0, 0.4902], ["Ga", 0.6667, 0.3333, 0.4902], ["Ga", 0.8333, 0.6667, 0.4902], ["Ga", 0.8333, 0.1667, 0.4902], ["N", 0.1667, 0.6667, 0.4764], ["N", 0.3333, 1.0, 0.4764], ["N", 0.1667, 0.1667, 0.4764], ["N", 0.3333, 0.5, 0.4764], ["N", 0.5, 0.8333, 0.4764], ["N", 0.5, 0.3333, 0.4764], ["N", 0.6667, 0.6667, 0.4764], ["N", 0.8333, 1.0, 0.4764], ["N", 0.6667, 0.1667, 0.4764], ["N", 0.8333, 0.5, 0.4764], ["N", 0.0, 0.8333, 0.4764], ["N", 1.0, 0.3333, 0.4764], ["Ga", 0.1667, 0.6667, 0.4345], ["Ga", 0.3333, 1.0, 0.4345], ["Ga", 0.1667, 0.1667, 0.4345], ["Ga", 0.3333, 0.5, 0.4345], ["Ga", 0.5, 0.8333, 0.4345], ["Ga", 0.5, 0.3333, 0.4345], ["Ga", 0.6667, 0.6667, 0.4345], ["Ga", 0.8333, 1.0, 0.4345], ["Ga", 0.6667, 0.1667, 0.4345], ["Ga", 0.8333, 0.5, 0.4345], ["Ga", 0.0, 0.8333, 0.4345], ["Ga", 1.0, 0.3333, 0.4345], ["N", 0.0, 0.5, 0.4208], ["N", 0.1667, 0.8333, 0.4208], ["N", 0.0, 0.0, 0.4208], ["N", 0.1667, 0.3333, 0.4208], ["N", 0.3333, 0.6667, 0.4208], ["N", 0.3333, 0.1667, 0.4208], ["N", 0.5, 0.5, 0.4208], ["N", 0.6667, 0.8333, 0.4208], ["N", 0.5, 0.0, 0.4208], ["N", 0.6667, 0.3333, 0.4208], ["N", 0.8333, 0.6667, 0.4208], ["N", 0.8333, 0.1667, 0.4208], ["Ga", 0.0, 0.5, 0.3788], ["Ga", 0.1667, 0.8333, 0.3788], ["Ga", 0.0, 0.0, 0.3788], ["Ga", 0.1667, 0.3333, 0.3788], ["Ga", 0.3333, 0.6667, 0.3788], ["Ga", 0.3333, 0.1667, 0.3788], ["Ga", 0.5, 0.5, 0.3788], ["Ga", 0.6667, 0.8333, 0.3788], ["Ga", 0.5, 0.0, 0.3788], ["Ga", 0.6667, 0.3333, 0.3788], ["Ga", 0.8333, 0.6667, 0.3788], ["Ga", 0.8333, 0.1667, 0.3788], ["N", 0.1667, 0.6667, 0.3651], ["N", 0.3333, 1.0, 0.3651], ["N", 0.1667, 0.1667, 0.3651], ["N", 0.3333, 0.5, 0.3651], ["N", 0.5, 0.8333, 0.3651], ["N", 0.5, 0.3333, 0.3651], ["N", 0.6667, 0.6667, 0.3651], ["N", 0.8333, 1.0, 0.3651], ["N", 0.6667, 0.1667, 0.3651], ["N", 0.8333, 0.5, 0.3651], ["N", 0.0, 0.8333, 0.3651], ["N", 1.0, 0.3333, 0.3651], ["H", 0.3333, 1.0, 0.3432], ["H", 0.1667, 0.1667, 0.3432], ["H", 0.3333, 0.5, 0.3432], ["H", 0.5, 0.8333, 0.3432], ["H", 0.6667, 0.6667, 0.3432], ["H", 0.6667, 0.1667, 0.3432], ["H", 0.8333, 0.5, 0.3432], ["H", 0.0, 0.8333, 0.3432], ["H", 1.0, 0.3333, 0.3432], ["Ga", 0.0062, 0.5075, 0.9996], ["Ga", 0.1697, 0.8403, 0.9987], ["Ga", 0.001, 0.0031, 0.9994], ["Ga", 0.1673, 0.332, 0.0018], ["Ga", 0.3342, 0.6624, 0.9983], ["Ga", 0.3406, 0.1715, 0.9972], ["Ga", 0.5048, 0.502, 0.0023], ["Ga", 0.6688, 0.8376, 0.004], ["Ga", 0.5027, 0.0047, 0.0002], ["Ga", 0.6717, 0.3407, 0.0019], ["Ga", 0.8369, 0.6773, 0.0007], ["Ga", 0.8378, 0.172, 0.0], ["N", 0.1739, 0.6743, 0.0127], ["N", 0.337, 0.0046, 0.0129], ["N", 0.171, 0.1648, 0.0133], ["N", 0.3351, 0.4999, 0.0141], ["N", 0.4967, 0.8333, 0.0131], ["N", 0.5026, 0.3346, 0.0146], ["N", 0.6696, 0.6706, 0.0155], ["N", 0.8378, 0.0072, 0.0147], ["N", 0.6706, 0.1719, 0.0137], ["N", 0.8412, 0.5103, 0.0138], ["N", 0.0035, 0.8388, 0.0138], ["N", 0.0015, 0.339, 0.0138], ["Ga", 0.168, 0.6683, 0.0549], ["Ga", 0.3335, 0.0009, 0.0549], ["Ga", 0.1678, 0.1656, 0.0551], ["Ga", 0.3335, 0.5004, 0.0558], ["Ga", 0.4982, 0.8329, 0.0555], ["Ga", 0.4994, 0.3324, 0.0559], ["Ga", 0.6674, 0.6667, 0.0567], ["Ga", 0.8352, 0.0019, 0.0561], ["Ga", 0.6673, 0.1672, 0.0556], ["Ga", 0.8351, 0.5019, 0.0557], ["Ga", 0.0008, 0.8343, 0.0555], ["Ga", 0.9998, 0.3342, 0.0557], ["N", 0.0, 0.5, 0.0694], ["N", 0.1667, 0.8333, 0.0694], ["N", 0.0, 0.0, 0.0694], ["N", 0.1667, 0.3333, 0.0694], ["N", 0.3333, 0.6667, 0.0694], ["N", 0.3333, 0.1667, 0.0694], ["N", 0.5, 0.5, 0.0694], ["N", 0.6667, 0.8333, 0.0694], ["N", 0.5, 0.0, 0.0694], ["N", 0.6667, 0.3333, 0.0694], ["N", 0.8333, 0.6667, 0.0694], ["N", 0.8333, 0.1667, 0.0694], ["Ga", 0.0, 0.5, 0.1114], ["Ga", 0.1667, 0.8333, 0.1114], ["Ga", 0.0, 0.0, 0.1114], ["Ga", 0.1667, 0.3333, 0.1114], ["Ga", 0.3333, 0.6667, 0.1114], ["Ga", 0.3333, 0.1667, 0.1114], ["Ga", 0.5, 0.5, 0.1114], ["Ga", 0.6667, 0.8333, 0.1114], ["Ga", 0.5, 0.0, 0.1114], ["Ga", 0.6667, 0.3333, 0.1114], ["Ga", 0.8333, 0.6667, 0.1114], ["Ga", 0.8333, 0.1667, 0.1114], ["N", 0.1667, 0.6667, 0.1251], ["N", 0.3333, 1.0, 0.1251], ["N", 0.1667, 0.1667, 0.1251], ["N", 0.3333, 0.5, 0.1251], ["N", 0.5, 0.8333, 0.1251], ["N", 0.5, 0.3333, 0.1251], ["N", 0.6667, 0.6667, 0.1251], ["N", 0.8333, 1.0, 0.1251], ["N", 0.6667, 0.1667, 0.1251], ["N", 0.8333, 0.5, 0.1251], ["N", 0.0, 0.8333, 0.1251], ["N", 1.0, 0.3333, 0.1251], ["Ga", 0.1667, 0.6667, 0.167], ["Ga", 0.3333, 1.0, 0.167], ["Ga", 0.1667, 0.1667, 0.167], ["Ga", 0.3333, 0.5, 0.167], ["Ga", 0.5, 0.8333, 0.167], ["Ga", 0.5, 0.3333, 0.167], ["Ga", 0.6667, 0.6667, 0.167], ["Ga", 0.8333, 1.0, 0.167], ["Ga", 0.6667, 0.1667, 0.167], ["Ga", 0.8333, 0.5, 0.167], ["Ga", 0.0, 0.8333, 0.167], ["Ga", 1.0, 0.3333, 0.167], ["N", 0.0, 0.5, 0.1808], ["N", 0.1667, 0.8333, 0.1808], ["N", 0.0, 0.0, 0.1808], ["N", 0.1667, 0.3333, 0.1808], ["N", 0.3333, 0.6667, 0.1808], ["N", 0.3333, 0.1667, 0.1808], ["N", 0.5, 0.5, 0.1808], ["N", 0.6667, 0.8333, 0.1808], ["N", 0.5, 0.0, 0.1808], ["N", 0.6667, 0.3333, 0.1808], ["N", 0.8333, 0.6667, 0.1808], ["N", 0.8333, 0.1667, 0.1808], ["Ga", 0.0, 0.5, 0.2227], ["Ga", 0.1667, 0.8333, 0.2227], ["Ga", 0.0, 0.0, 0.2227], ["Ga", 0.1667, 0.3333, 0.2227], ["Ga", 0.3333, 0.6667, 0.2227], ["Ga", 0.3333, 0.1667, 0.2227], ["Ga", 0.5, 0.5, 0.2227], ["Ga", 0.6667, 0.8333, 0.2227], ["Ga", 0.5, 0.0, 0.2227], ["Ga", 0.6667, 0.3333, 0.2227], ["Ga", 0.8333, 0.6667, 0.2227], ["Ga", 0.8333, 0.1667, 0.2227], ["N", 0.1667, 0.6667, 0.2364], ["N", 0.3333, 1.0, 0.2364], ["N", 0.1667, 0.1667, 0.2364], ["N", 0.3333, 0.5, 0.2364], ["N", 0.5, 0.8333, 0.2364], ["N", 0.5, 0.3333, 0.2364], ["N", 0.6667, 0.6667, 0.2364], ["N", 0.8333, 1.0, 0.2364], ["N", 0.6667, 0.1667, 0.2364], ["N", 0.8333, 0.5, 0.2364], ["N", 0.0, 0.8333, 0.2364], ["N", 1.0, 0.3333, 0.2364], ["H", 0.3333, 1.0, 0.2583], ["H", 0.1667, 0.1667, 0.2583], ["H", 0.3333, 0.5, 0.2583], ["H", 0.5, 0.8333, 0.2583], ["H", 0.6667, 0.6667, 0.2583], ["H", 0.6667, 0.1667, 0.2583], ["H", 0.8333, 0.5, 0.2583], ["H", 0.0, 0.8333, 0.2583], ["H", 1.0, 0.3333, 0.2583], ["O", 0.1396, 0.7141, 0.9102], ["O", 0.7321, 0.9137, 0.8646], ["O", 0.6553, 0.3588, 0.6418], ["O", 0.0449, 0.5407, 0.9606], ["O", 0.0293, 0.3514, 0.7509], ["O", 0.5626, 0.4149, 0.9127], ["O", 0.7025, 0.3923, 0.9635], ["Nb", 0.5006, 0.8406, 0.6683], ["O", 0.6586, 0.8604, 0.6405], ["O", 0.5677, 0.3386, 0.7926], ["O", 0.0331, 0.7747, 0.8095], ["O", 0.4439, 0.8973, 0.8664], ["Nb", 0.1656, 0.5033, 0.7332], ["O", 0.6774, 0.214, 0.9094], ["O", 0.9698, 0.9695, 0.6396], ["O", 0.5969, 0.516, 0.6962], ["O", 0.1569, 0.8588, 0.6397], ["O", 0.7611, 0.3913, 0.7445], ["O", 0.3607, 0.6717, 0.6412], ["Nb", 0.442, 0.0597, 0.7262], ["O", 0.8285, 0.1701, 0.9596], ["Nb", 0.3597, 0.2806, 0.7749], ["Hf", 0.3768, 0.2161, 0.9178], ["O", 0.4698, 0.9645, 0.6394], ["O", 0.9097, 0.8269, 0.8477], ["Nb", 0.9092, 0.9615, 0.8746], ["Hf", 0.1536, 0.1532, 0.7078], ["O", 0.5006, 0.1, 0.8252], ["O", 0.5021, 0.6459, 0.8514], ["Hf", 0.0769, 0.976, 0.8191], ["Hf", 0.0733, 0.7856, 0.7343], ["O", 0.7016, 0.6474, 0.8031], ["O", 0.6033, 0.0732, 0.7378], ["O", 0.6479, 0.6871, 0.918], ["Hf", 0.442, 0.5536, 0.9304], ["O", 0.9612, 0.9852, 0.96], ["Nb", 0.9811, 0.8157, 0.6649], ["O", 0.8605, 0.0692, 0.7403], ["Hf", 0.0909, 0.2324, 0.9266], ["O", 0.1738, 0.01, 0.685], ["O", 0.5495, 0.485, 0.7536], ["O", 0.8737, 0.6912, 0.7535], ["Nb", 0.5101, 0.6112, 0.8122], ["O", 0.3331, 0.0138, 0.9046], ["Nb", 0.7157, 0.5288, 0.9394], ["O", 0.532, 0.516, 0.9635], ["Nb", 0.8535, 0.6561, 0.8248], ["O", 0.8984, 0.0589, 0.9113], ["O", 0.6587, 0.9544, 0.6887], ["Nb", 0.6679, 0.258, 0.8117], ["O", 0.3748, 0.193, 0.9587], ["O", 0.1547, 0.4715, 0.6925], ["O", 0.4349, 0.1958, 0.7476], ["Hf", 0.8148, 0.2205, 0.741], ["O", 0.1533, 0.3626, 0.6403], ["O", 0.7588, 0.2098, 0.7862], ["O", 0.4817, 0.232, 0.8746], ["Nb", 0.7295, 0.5034, 0.7659], ["Hf", 0.5302, 0.794, 0.8805], ["Hf", 0.694, 0.3738, 0.8827], ["O", 0.3051, 0.3613, 0.9161], ["O", 0.0525, 0.9648, 0.7356], ["Hf", 0.5156, 0.3502, 0.6676], ["O", 0.221, 0.9722, 0.8493], ["O", 0.3244, 0.6159, 0.9582], ["O", 0.4886, 0.7327, 0.7939], ["O", 0.9283, 0.9519, 0.7923], ["Nb", 0.673, 0.0869, 0.9354], ["O", 0.7465, 0.298, 0.8484], ["O", 0.0431, 0.0927, 0.851], ["O", 0.1605, 0.8683, 0.9604], ["Hf", 0.8661, 0.9075, 0.753], ["O", 0.9348, 0.8482, 0.9063], ["O", 0.8679, 0.858, 0.6881], ["O", 0.6363, 0.9201, 0.9163], ["O", 0.4662, 0.167, 0.6903], ["O", 0.5278, 0.0324, 0.9605], ["Hf", 0.3286, 0.0069, 0.6615], ["O", 0.3154, 0.3268, 0.6876], ["O", 0.0275, 0.7278, 0.6946], ["O", 0.2778, 0.9139, 0.7413], ["Hf", 0.9715, 0.3367, 0.667], ["O", 0.1379, 0.297, 0.9642], ["Hf", 0.3179, 0.4885, 0.6639], ["O", 0.0836, 0.4072, 0.9127], ["O", 0.8249, 0.7055, 0.9599], ["O", 0.6769, 0.8522, 0.9651], ["O", 0.3717, 0.4283, 0.7996], ["O", 0.8509, 0.1645, 0.6413], ["Nb", 0.1639, 0.582, 0.9297], ["O", 0.1629, 0.0992, 0.9144], ["O", 0.974, 0.4755, 0.6415], ["O", 0.8286, 0.5151, 0.9125], ["Nb", 0.5342, 0.5995, 0.7229], ["O", 0.4584, 0.6659, 0.6897], ["O", 0.1205, 0.6345, 0.7433], ["Nb", 0.8017, 0.8735, 0.9368], ["O", 0.8587, 0.681, 0.6405], ["O", 0.0064, 0.1645, 0.6864], ["Hf", 0.1354, 0.8923, 0.9209], ["O", 0.8228, 0.4913, 0.8011], ["O", 0.247, 0.1296, 0.7973], ["Hf", 0.8352, 0.999, 0.6662], ["O", 0.7804, 0.5478, 0.8571], ["O", 0.4655, 0.472, 0.6407], ["O", 0.3525, 0.5552, 0.7404], ["O", 0.2366, 0.2611, 0.7457], ["O", 0.6705, 0.7619, 0.737], ["O", 0.3887, 0.8993, 0.6904], ["Nb", 0.397, 0.0381, 0.8611], ["O", 0.3685, 0.6534, 0.9051], ["O", 0.3677, 0.1786, 0.6396], ["O", 0.8519, 0.2927, 0.7009]]}, "structure_after_r2scan": {"lattice_angstrom": [[9.567, 5.524, 0.0], [-9.567, 5.524, 0.0], [0.0, 0.0, 46.644]], "sites_fractional": [["Ga", 0.9951, 0.4968, 0.6033], ["Ga", 0.1629, 0.8322, 0.6001], ["Ga", 0.9969, 0.9961, 0.6007], ["Ga", 0.1613, 0.3338, 0.6012], ["Ga", 0.3335, 0.6667, 0.6017], ["Ga", 0.3361, 0.1695, 0.6005], ["Ga", 0.4961, 0.4964, 0.6013], ["Ga", 0.6639, 0.8334, 0.6011], ["Ga", 0.4982, 0.9963, 0.6001], ["Ga", 0.6663, 0.336, 0.6034], ["Ga", 0.8328, 0.6642, 0.6011], ["Ga", 0.833, 0.1658, 0.6017], ["N", 0.1646, 0.6645, 0.589], ["N", 0.3318, 0.9994, 0.5873], ["N", 0.1653, 0.1665, 0.5889], ["N", 0.3309, 0.4989, 0.5876], ["N", 0.4981, 0.831, 0.5867], ["N", 0.5009, 0.3346, 0.587], ["N", 0.6645, 0.6653, 0.589], ["N", 0.8314, 0.9991, 0.5874], ["N", 0.6654, 0.167, 0.5892], ["N", 0.8318, 0.4987, 0.5878], ["N", 0.9974, 0.8313, 0.5866], ["N", 0.9961, 0.3321, 0.5873], ["Ga", 0.1661, 0.6656, 0.5465], ["Ga", 0.3332, 1.0, 0.5456], ["Ga", 0.1665, 0.167, 0.5463], ["Ga", 0.3331, 0.4999, 0.546], ["Ga", 0.4997, 0.8328, 0.5454], ["Ga", 0.5009, 0.3339, 0.5458], ["Ga", 0.6665, 0.6664, 0.5464], ["Ga", 0.833, 0.0002, 0.5458], ["Ga", 0.667, 0.1675, 0.5466], ["Ga", 0.8332, 0.4995, 0.5463], ["Ga", 0.9995, 0.8329, 0.5454], ["Ga", 0.9994, 0.3335, 0.5459], ["N", 0.0, 0.5, 0.5321], ["N", 0.1667, 0.8333, 0.5321], ["N", 0.0, 0.0, 0.5321], ["N", 0.1667, 0.3333, 0.5321], ["N", 0.3333, 0.6667, 0.5321], ["N", 0.3333, 0.1667, 0.5321], ["N", 0.5, 0.5, 0.5321], ["N", 0.6667, 0.8333, 0.5321], ["N", 0.5, 0.0, 0.5321], ["N", 0.6667, 0.3333, 0.5321], ["N", 0.8333, 0.6667, 0.5321], ["N", 0.8333, 0.1667, 0.5321], ["Ga", 0.0, 0.5, 0.4902], ["Ga", 0.1667, 0.8333, 0.4902], ["Ga", 0.0, 0.0, 0.4902], ["Ga", 0.1667, 0.3333, 0.4902], ["Ga", 0.3333, 0.6667, 0.4902], ["Ga", 0.3333, 0.1667, 0.4902], ["Ga", 0.5, 0.5, 0.4902], ["Ga", 0.6667, 0.8333, 0.4902], ["Ga", 0.5, 0.0, 0.4902], ["Ga", 0.6667, 0.3333, 0.4902], ["Ga", 0.8333, 0.6667, 0.4902], ["Ga", 0.8333, 0.1667, 0.4902], ["N", 0.1667, 0.6667, 0.4764], ["N", 0.3333, 1.0, 0.4764], ["N", 0.1667, 0.1667, 0.4764], ["N", 0.3333, 0.5, 0.4764], ["N", 0.5, 0.8333, 0.4764], ["N", 0.5, 0.3333, 0.4764], ["N", 0.6667, 0.6667, 0.4764], ["N", 0.8333, 1.0, 0.4764], ["N", 0.6667, 0.1667, 0.4764], ["N", 0.8333, 0.5, 0.4764], ["N", 0.0, 0.8333, 0.4764], ["N", 1.0, 0.3333, 0.4764], ["Ga", 0.1667, 0.6667, 0.4345], ["Ga", 0.3333, 1.0, 0.4345], ["Ga", 0.1667, 0.1667, 0.4345], ["Ga", 0.3333, 0.5, 0.4345], ["Ga", 0.5, 0.8333, 0.4345], ["Ga", 0.5, 0.3333, 0.4345], ["Ga", 0.6667, 0.6667, 0.4345], ["Ga", 0.8333, 1.0, 0.4345], ["Ga", 0.6667, 0.1667, 0.4345], ["Ga", 0.8333, 0.5, 0.4345], ["Ga", 0.0, 0.8333, 0.4345], ["Ga", 1.0, 0.3333, 0.4345], ["N", 0.0, 0.5, 0.4208], ["N", 0.1667, 0.8333, 0.4208], ["N", 0.0, 0.0, 0.4208], ["N", 0.1667, 0.3333, 0.4208], ["N", 0.3333, 0.6667, 0.4208], ["N", 0.3333, 0.1667, 0.4208], ["N", 0.5, 0.5, 0.4208], ["N", 0.6667, 0.8333, 0.4208], ["N", 0.5, 0.0, 0.4208], ["N", 0.6667, 0.3333, 0.4208], ["N", 0.8333, 0.6667, 0.4208], ["N", 0.8333, 0.1667, 0.4208], ["Ga", 0.0, 0.5, 0.3788], ["Ga", 0.1667, 0.8333, 0.3788], ["Ga", 0.0, 0.0, 0.3788], ["Ga", 0.1667, 0.3333, 0.3788], ["Ga", 0.3333, 0.6667, 0.3788], ["Ga", 0.3333, 0.1667, 0.3788], ["Ga", 0.5, 0.5, 0.3788], ["Ga", 0.6667, 0.8333, 0.3788], ["Ga", 0.5, 0.0, 0.3788], ["Ga", 0.6667, 0.3333, 0.3788], ["Ga", 0.8333, 0.6667, 0.3788], ["Ga", 0.8333, 0.1667, 0.3788], ["N", 0.1667, 0.6667, 0.3651], ["N", 0.3333, 1.0, 0.3651], ["N", 0.1667, 0.1667, 0.3651], ["N", 0.3333, 0.5, 0.3651], ["N", 0.5, 0.8333, 0.3651], ["N", 0.5, 0.3333, 0.3651], ["N", 0.6667, 0.6667, 0.3651], ["N", 0.8333, 1.0, 0.3651], ["N", 0.6667, 0.1667, 0.3651], ["N", 0.8333, 0.5, 0.3651], ["N", 0.0, 0.8333, 0.3651], ["N", 1.0, 0.3333, 0.3651], ["H", 0.3333, 1.0, 0.3432], ["H", 0.1667, 0.1667, 0.3432], ["H", 0.3333, 0.5, 0.3432], ["H", 0.5, 0.8333, 0.3432], ["H", 0.6667, 0.6667, 0.3432], ["H", 0.6667, 0.1667, 0.3432], ["H", 0.8333, 0.5, 0.3432], ["H", 0.0, 0.8333, 0.3432], ["H", 1.0, 0.3333, 0.3432], ["Ga", 0.0072, 0.506, 0.999], ["Ga", 0.1682, 0.8392, 0.999], ["Ga", 0.9982, 0.999, 0.999], ["Ga", 0.1647, 0.3283, 0.0005], ["Ga", 0.3336, 0.6604, 0.9981], ["Ga", 0.3397, 0.1694, 0.997], ["Ga", 0.5053, 0.5005, 0.0018], ["Ga", 0.6681, 0.8337, 0.0028], ["Ga", 0.4991, 0.9999, 0.0012], ["Ga", 0.67, 0.3345, 0.0029], ["Ga", 0.8356, 0.6716, 0.0008], ["Ga", 0.8351, 0.169, 0.0001], ["N", 0.1737, 0.6732, 0.0127], ["N", 0.335, 0.0032, 0.0134], ["N", 0.1689, 0.1621, 0.0127], ["N", 0.3337, 0.496, 0.0134], ["N", 0.4971, 0.8302, 0.0132], ["N", 0.5021, 0.3328, 0.0145], ["N", 0.6695, 0.6683, 0.0154], ["N", 0.8355, 0.0038, 0.0142], ["N", 0.6681, 0.1661, 0.0144], ["N", 0.8401, 0.5053, 0.0136], ["N", 0.0009, 0.8356, 0.0138], ["N", 0.0004, 0.3364, 0.0135], ["Ga", 0.1681, 0.6682, 0.0549], ["Ga", 0.3331, 0.0009, 0.0551], ["Ga", 0.1674, 0.1654, 0.0548], ["Ga", 0.3331, 0.4996, 0.0554], ["Ga", 0.4986, 0.8323, 0.0554], ["Ga", 0.4992, 0.3324, 0.0559], ["Ga", 0.6673, 0.6666, 0.0565], ["Ga", 0.8345, 0.0011, 0.0558], ["Ga", 0.667, 0.1662, 0.056], ["Ga", 0.8353, 0.5015, 0.0556], ["Ga", 0.0003, 0.834, 0.0555], ["Ga", 0.9998, 0.334, 0.0554], ["N", 0.0, 0.5, 0.0694], ["N", 0.1667, 0.8333, 0.0694], ["N", 0.0, 0.0, 0.0694], ["N", 0.1667, 0.3333, 0.0694], ["N", 0.3333, 0.6667, 0.0694], ["N", 0.3333, 0.1667, 0.0694], ["N", 0.5, 0.5, 0.0694], ["N", 0.6667, 0.8333, 0.0694], ["N", 0.5, 0.0, 0.0694], ["N", 0.6667, 0.3333, 0.0694], ["N", 0.8333, 0.6667, 0.0694], ["N", 0.8333, 0.1667, 0.0694], ["Ga", 0.0, 0.5, 0.1114], ["Ga", 0.1667, 0.8333, 0.1114], ["Ga", 0.0, 0.0, 0.1114], ["Ga", 0.1667, 0.3333, 0.1114], ["Ga", 0.3333, 0.6667, 0.1114], ["Ga", 0.3333, 0.1667, 0.1114], ["Ga", 0.5, 0.5, 0.1114], ["Ga", 0.6667, 0.8333, 0.1114], ["Ga", 0.5, 0.0, 0.1114], ["Ga", 0.6667, 0.3333, 0.1114], ["Ga", 0.8333, 0.6667, 0.1114], ["Ga", 0.8333, 0.1667, 0.1114], ["N", 0.1667, 0.6667, 0.1251], ["N", 0.3333, 1.0, 0.1251], ["N", 0.1667, 0.1667, 0.1251], ["N", 0.3333, 0.5, 0.1251], ["N", 0.5, 0.8333, 0.1251], ["N", 0.5, 0.3333, 0.1251], ["N", 0.6667, 0.6667, 0.1251], ["N", 0.8333, 1.0, 0.1251], ["N", 0.6667, 0.1667, 0.1251], ["N", 0.8333, 0.5, 0.1251], ["N", 0.0, 0.8333, 0.1251], ["N", 1.0, 0.3333, 0.1251], ["Ga", 0.1667, 0.6667, 0.167], ["Ga", 0.3333, 1.0, 0.167], ["Ga", 0.1667, 0.1667, 0.167], ["Ga", 0.3333, 0.5, 0.167], ["Ga", 0.5, 0.8333, 0.167], ["Ga", 0.5, 0.3333, 0.167], ["Ga", 0.6667, 0.6667, 0.167], ["Ga", 0.8333, 1.0, 0.167], ["Ga", 0.6667, 0.1667, 0.167], ["Ga", 0.8333, 0.5, 0.167], ["Ga", 0.0, 0.8333, 0.167], ["Ga", 1.0, 0.3333, 0.167], ["N", 0.0, 0.5, 0.1808], ["N", 0.1667, 0.8333, 0.1808], ["N", 0.0, 0.0, 0.1808], ["N", 0.1667, 0.3333, 0.1808], ["N", 0.3333, 0.6667, 0.1808], ["N", 0.3333, 0.1667, 0.1808], ["N", 0.5, 0.5, 0.1808], ["N", 0.6667, 0.8333, 0.1808], ["N", 0.5, 0.0, 0.1808], ["N", 0.6667, 0.3333, 0.1808], ["N", 0.8333, 0.6667, 0.1808], ["N", 0.8333, 0.1667, 0.1808], ["Ga", 0.0, 0.5, 0.2227], ["Ga", 0.1667, 0.8333, 0.2227], ["Ga", 0.0, 0.0, 0.2227], ["Ga", 0.1667, 0.3333, 0.2227], ["Ga", 0.3333, 0.6667, 0.2227], ["Ga", 0.3333, 0.1667, 0.2227], ["Ga", 0.5, 0.5, 0.2227], ["Ga", 0.6667, 0.8333, 0.2227], ["Ga", 0.5, 0.0, 0.2227], ["Ga", 0.6667, 0.3333, 0.2227], ["Ga", 0.8333, 0.6667, 0.2227], ["Ga", 0.8333, 0.1667, 0.2227], ["N", 0.1667, 0.6667, 0.2364], ["N", 0.3333, 1.0, 0.2364], ["N", 0.1667, 0.1667, 0.2364], ["N", 0.3333, 0.5, 0.2364], ["N", 0.5, 0.8333, 0.2364], ["N", 0.5, 0.3333, 0.2364], ["N", 0.6667, 0.6667, 0.2364], ["N", 0.8333, 1.0, 0.2364], ["N", 0.6667, 0.1667, 0.2364], ["N", 0.8333, 0.5, 0.2364], ["N", 0.0, 0.8333, 0.2364], ["N", 1.0, 0.3333, 0.2364], ["H", 0.3333, 1.0, 0.2583], ["H", 0.1667, 0.1667, 0.2583], ["H", 0.3333, 0.5, 0.2583], ["H", 0.5, 0.8333, 0.2583], ["H", 0.6667, 0.6667, 0.2583], ["H", 0.6667, 0.1667, 0.2583], ["H", 0.8333, 0.5, 0.2583], ["H", 0.0, 0.8333, 0.2583], ["H", 1.0, 0.3333, 0.2583], ["O", 0.1393, 0.7187, 0.9108], ["O", 0.7361, 0.9142, 0.8639], ["O", 0.6535, 0.3543, 0.6418], ["O", 0.05, 0.5402, 0.9603], ["O", 0.029, 0.3441, 0.7516], ["O", 0.5655, 0.424, 0.9132], ["O", 0.6935, 0.3516, 0.9634], ["Nb", 0.5006, 0.8361, 0.6682], ["O", 0.6574, 0.8561, 0.6404], ["O", 0.5686, 0.3346, 0.7934], ["O", 0.0327, 0.7703, 0.8088], ["O", 0.455, 0.904, 0.8698], ["Nb", 0.1629, 0.4955, 0.7334], ["O", 0.6482, 0.2094, 0.9095], ["O", 0.9693, 0.9655, 0.6396], ["O", 0.5935, 0.5095, 0.6966], ["O", 0.1566, 0.8548, 0.6397], ["O", 0.7602, 0.3847, 0.7452], ["O", 0.3596, 0.6672, 0.6412], ["Nb", 0.4425, 0.0538, 0.7263], ["O", 0.812, 0.1586, 0.9599], ["Nb", 0.3617, 0.2759, 0.7748], ["Hf", 0.3781, 0.218, 0.9174], ["O", 0.4686, 0.9603, 0.6393], ["O", 0.9185, 0.8246, 0.8491], ["Nb", 0.914, 0.9647, 0.8736], ["Hf", 0.1523, 0.1468, 0.7077], ["O", 0.5037, 0.0963, 0.8266], ["O", 0.4966, 0.6507, 0.8501], ["Hf", 0.0832, 0.9725, 0.8191], ["Hf", 0.0724, 0.7793, 0.7346], ["O", 0.7016, 0.649, 0.803], ["O", 0.6035, 0.0658, 0.7378], ["O", 0.6352, 0.7053, 0.9126], ["Hf", 0.4507, 0.5591, 0.9306], ["O", 0.9474, 0.972, 0.9599], ["Nb", 0.9806, 0.8108, 0.665], ["O", 0.8592, 0.0621, 0.7413], ["Hf", 0.0971, 0.2429, 0.924], ["O", 0.1711, 0.0041, 0.6846], ["O", 0.5498, 0.4804, 0.754], ["O", 0.8724, 0.6857, 0.7537], ["Nb", 0.5073, 0.6075, 0.8116], ["O", 0.332, 0.0151, 0.9054], ["Nb", 0.7165, 0.5011, 0.9419], ["O", 0.5388, 0.5115, 0.963], ["Nb", 0.8529, 0.6565, 0.8245], ["O", 0.908, 0.0694, 0.9092], ["O", 0.6583, 0.95, 0.6887], ["Nb", 0.6678, 0.2536, 0.8124], ["O", 0.3735, 0.1947, 0.9584], ["O", 0.1541, 0.4666, 0.6927], ["O", 0.4385, 0.1904, 0.7482], ["Hf", 0.814, 0.2135, 0.7416], ["O", 0.1526, 0.3588, 0.6404], ["O", 0.7587, 0.2056, 0.7869], ["O", 0.4746, 0.2343, 0.8739], ["Nb", 0.7293, 0.4984, 0.7662], ["Hf", 0.5372, 0.7899, 0.8818], ["Hf", 0.6876, 0.3757, 0.8815], ["O", 0.3098, 0.3666, 0.916], ["O", 0.0494, 0.9575, 0.7353], ["Hf", 0.5139, 0.3451, 0.6676], ["O", 0.2234, 0.9617, 0.8494], ["O", 0.3286, 0.6164, 0.9584], ["O", 0.4838, 0.7234, 0.7917], ["O", 0.9304, 0.9448, 0.793], ["Nb", 0.6545, 0.0923, 0.9368], ["O", 0.7496, 0.3012, 0.849], ["O", 0.0489, 0.0935, 0.8498], ["O", 0.1589, 0.8736, 0.9609], ["Hf", 0.866, 0.9007, 0.7538], ["O", 0.9274, 0.8484, 0.9074], ["O", 0.8656, 0.8523, 0.6878], ["O", 0.6467, 0.9405, 0.917], ["O", 0.4633, 0.162, 0.6907], ["O", 0.5064, 0.0145, 0.9615], ["Hf", 0.3279, 0.002, 0.6615], ["O", 0.3127, 0.3203, 0.6871], ["O", 0.0269, 0.7235, 0.6948], ["O", 0.2767, 0.9093, 0.7411], ["Hf", 0.9708, 0.3325, 0.6673], ["O", 0.1235, 0.286, 0.963], ["Hf", 0.3167, 0.4843, 0.6641], ["O", 0.0878, 0.416, 0.9111], ["O", 0.8249, 0.6753, 0.9604], ["O", 0.6671, 0.8255, 0.9637], ["O", 0.3723, 0.4222, 0.7996], ["O", 0.8506, 0.1605, 0.6415], ["Nb", 0.1708, 0.5882, 0.929], ["O", 0.1638, 0.1017, 0.9142], ["O", 0.973, 0.4706, 0.6416], ["O", 0.826, 0.4976, 0.9127], ["Nb", 0.5324, 0.5944, 0.7232], ["O", 0.4591, 0.6625, 0.6897], ["O", 0.1171, 0.6267, 0.7435], ["Nb", 0.7978, 0.8854, 0.9345], ["O", 0.8587, 0.6767, 0.6405], ["O", 0.0052, 0.1588, 0.6866], ["Hf", 0.1322, 0.8945, 0.9216], ["O", 0.8235, 0.4906, 0.8016], ["O", 0.2501, 0.1228, 0.797], ["Hf", 0.8347, 0.994, 0.6663], ["O", 0.7674, 0.5482, 0.8567], ["O", 0.4644, 0.4681, 0.6408], ["O", 0.35, 0.5472, 0.7402], ["O", 0.2377, 0.2545, 0.7456], ["O", 0.6702, 0.7561, 0.7371], ["O", 0.3885, 0.8949, 0.6904], ["Nb", 0.3992, 0.0356, 0.8625], ["O", 0.366, 0.6537, 0.9059], ["O", 0.3668, 0.1735, 0.6397], ["O", 0.8527, 0.2867, 0.7017]]}, "definitions": "The barrier for holes is the channel's valence edge less the insulator's, and that for electrons is the insulator's conduction edge less the channel's. By our own rule, the glass's valence edge passes over one filled level for every 20 anions, which in oxides usually puts it 0.2 to 0.7 eV under the highest, and with nitrogen can put it further. Its conduction edge passes over up to as many empty levels that are spread over fewer than ten atoms.", "run_times": ["r²SCAN and HSE06 on the channel's crystal (4 atoms): 11 s on 16 vCPUs (Intel Xeon).", "melt, quench and vibrations of the glass with PET-MAD, 6 runs (104 atoms): 812 to 905 s each on 4 vCPUs (Intel Xeon).", "r²SCAN relaxation of the glass in the DFT code, 6 runs (104 atoms): 256 to 833 s each on 16 vCPUs (AMD EPYC, Intel Xeon).", "levels of the glass in the DFT code, once with HSE06 and twice with dielectric-dependent PBE0, 6 runs (104 atoms): 394 to 778 s each on 16 vCPUs (AMD EPYC, Intel Xeon).", "melt and quench of the insulator on the channel with PET-MAD, 10 runs (281 atoms): 867 to 1,239 s each on 16 vCPUs (AMD EPYC, Intel Xeon).", "r²SCAN relaxation of the stack in the DFT code, 10 runs (371 atoms): 460 to 1,117 s each on 16 vCPUs (AMD EPYC, Intel Xeon)."]}